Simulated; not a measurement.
{"film": "amorphous In–Ga oxide (In:Ga = 1:5)", "defect": "one H in an oxygen vacancy", "method": "Plane-wave PAW DFT in VASP 6.6.1, with the potentials In_d, Ga_d_GW, Zn, O and H, at 450 eV, in a periodic amorphous cell of about 72 metal atoms, made self-consistent at the one k-point (¼, ¼, ¼). Each run begins with a rough one in PBEsol, which in a charged cell gives a BRMIX warning, as it starts from neutral atoms. Every run is a single point at a structure that r²SCAN relaxed in our DFT code, in a cell that a learned potential had quenched. A defect's structure is a minimum from a search about one site. It needn't be the lowest there, nor its charge the stable one. The cell has one defect for about 100 O, and a uniform background cancels any charge. Its O are matched to the perfect film's by the least movement, which also names any vacant site, and a distance from the defect is from the nearest of that site and its H. r²SCAN and LAK are meta-GGAs, and HSE06 is a screened hybrid. A hyperfine coupling, as ESR or ENDOR sees it, is between the cell's one unpaired electron and a nucleus, with the atoms at rest, scalar relativity and no spin–orbit coupling. It has an isotropic (Fermi contact) part and a dipolar one, and its principal values include both. The core's polarisation is included for O, and left out for the metals. The nuclear g-factors are 5.586 for ¹H, −0.758 for ¹⁷O, 1.231 for ¹¹⁵In, 1.344 for ⁶⁹Ga and 0.350 for ⁶⁷Zn, from PySCF's table. An atom's spin is that within its own sphere, so the atoms' spins add up to less than one, and H's small sphere holds only about 37% of a neutral H atom's. The spread is the share of the atoms over which the spin lies, by the participation ratio of their spins' sizes. The pattern's standard deviation is that in field of all the ESR lines together, resolved splittings included, from the couplings of all the cell's In, Ga and H, taken as those isotopes, over all directions, at a g of 2 and in a much greater field. It isn't one line's width, and where one nucleus gives most of it, ESR may see separate lines. In, Ga and Zn count as bonded to O within 2.65, 2.35 and 2.5 Å, and to H within 2.45, 2.2 and 2.25, and H to O within 1.3.", "film's_making": "The film is modelled by 8 cubic, periodic and stoichiometric cells of 180 atoms, with no surface and no hydrogen of their own. A learned potential cooled each from a melt, at 10 K/ps from 1,900 to 700 K, at no pressure. r²SCAN relaxed the cells to zero pressure, though a cube keeps a shear stress of about 1 GPa, and aged them: it put a vacancy (neutral, and +2) or a proton at each O, or a hydride beside each metal atom, relaxed, undid that and relaxed again, and kept any form that was over 0.04 eV lower with no O–O or metal–metal bond. A wider search can still find lower ones. A sputtered or ALD film isn't made so, and its structure may differ.", "known_errors": "Such a form is almost never the stable one, and many sites have none. Of about 2,100, 99% lay over the mean of the two neighbouring charges in HSE06, and a neutral H atom by 1.7 to 3.2 eV. In eight small radicals in r²SCAN, each element's largest principal values were on average within 3% of those of PySCF with all electrons. In another, whose spin lies in a p orbital of O, r²SCAN's isotropic part there was 50% too large, and HSE06's 4%. At a Zn with spin in its d shell, the core's term that is left out can exceed the isotropic coupling. In six defects' cells in r²SCAN, four k-points moved the largest isotropic coupling by at most 3%, though in three the gap closed, so a larger cell, which wasn't tried, might not hold the electron so. LAK's and HSE06's values are at r²SCAN's structure, and would differ at their own. No second code has repeated a film.", "lab_check": "Against the largest principal values at ten nuclei, of interstitial Zn in ZnSe, H in CaF₂, muonium in MgO and the radicals ZnH, GaO and InO, HSE06's median miss was 5%, with eight within 30%, which passes our bars of 15% and three quarters. r²SCAN's was 5%, and LAK's 6%. But the only Ga and In among them, in GaO and InO, were 46 and 68% too small in HSE06, 30 and 44% in r²SCAN, and 10 and 12% in LAK. We found no measured coupling of a vacancy, or in a film.", "series": "Hyperfine couplings: single H atoms in oxygen vacancies in amorphous In–Ga oxide (In:Ga = 1:5)", "cell": {"name": "cell 3, site 161", "atoms_with_no_defect": "In12 Ga60 O108", "side_Å": 13.06, "film's_density_g/cm³": 5.5}, "charge": "0", "hydrogen_is": "H on metal", "metals_about_the_vacant_site_in_the_perfect_film": "Ga3", "atoms_within_4_Å_of_the_defect_or_described_below,_by_their_numbers_in_this_cell,_xyz_in_Å": "the vacant site: -1.25 2.08 -2.29; H 179: 0.00 0.00 0.00; Ga 56: -1.71 2.43 -1.02; Ga 46: -0.08 -1.51 0.02; Ga 64: -2.37 1.64 -3.64; O 83: 0.19 1.91 -0.92; In 11: 0.87 1.58 1.21; Ga 24: 0.94 2.30 -2.47; O 143: -1.43 4.27 -1.39; O 80: -0.81 0.65 2.16; O 81: -2.27 0.58 -0.53; O 168: 1.32 -1.89 -1.18; O 148: 2.04 -0.23 1.65; O 160: -1.08 2.64 -4.91; O 129: -0.09 -2.23 1.75; Ga 18: -2.39 1.01 1.25; O 132: -1.44 -2.31 -0.97; O 157: -3.41 0.20 -2.93; O 109: -0.79 -0.78 -3.14; O 89: -3.91 2.92 -1.06; O 73: 1.09 4.05 -2.73; Ga 70: -2.41 -0.86 -1.78; O 141: -3.72 2.86 -4.05; O 106: -2.00 2.81 0.84; Ga 39: 1.26 -1.41 2.82; O 176: 3.41 0.10 -0.87; Ga 16: 3.08 -1.64 -0.60; Ga 21: 0.68 -1.89 -2.93; Ga 57: 0.05 5.39 -1.85; O 113: 2.06 1.28 -3.42; O 123: -2.54 0.51 -5.30; O 156: 0.56 3.64 1.28; O 130: 3.10 2.23 0.93; Ga 40: -1.90 4.22 -5.53; In 8: -3.28 4.79 -0.28", "about_this_form": ["A wider search in r²SCAN has since found a lower form at this site and charge."], "electrons": "one more than O²⁻, OH⁻, H⁻ and H₂ need", "spin's_spread": {"r²SCAN": 0.042, "LAK": 0.042, "HSE06": 0.039}, "atom_with_the_most_spin_in_its_sphere": {"r²SCAN": "Ga 64", "LAK": "Ga 64", "HSE06": "Ga 64"}, "nuclei,_which_are_any_H_and_the_atoms_with_the_most_spin_or_contact_density": [{"nucleus": "¹H of atom 179", "neighbours_(and_how_many_O_each_metal_has)": "Ga at 1.51 Å (3 O), In at 2.17 Å (6 O); nearest O at 2.13 and 2.40 Å", "spin_in_s,_p_and_d": {"r²SCAN": "0.002 0.000 0.000", "LAK": "0.002 0.000 0.000", "HSE06": "0.002 0.000 0.000"}, "isotropic_coupling_MHz": {"r²SCAN": 7.7, "LAK": 6.3, "HSE06": 5.9}, "principal_values_MHz": {"r²SCAN": [6.3, 7.0, 9.8], "LAK": [4.9, 5.6, 8.5], "HSE06": [4.5, 5.1, 8.1]}}, {"nucleus": "⁶⁹Ga of atom 64", "neighbours": "O at 1.86, 1.91, 2.02 and 2.07 Å; nearest metal Ga at 2.82 Å", "from_the_defect_Å": 1.81, "in_the_perfect_film": "O at 1.85, 1.87, 1.91, 1.97 and 2.09 Å; nearest metal Ga at 2.87 Å", "moved_from_there_Å": 0.1, "spin_in_s,_p_and_d": {"r²SCAN": "0.092 0.095 0.013", "LAK": "0.094 0.095 0.012", "HSE06": "0.095 0.098 0.014"}, "isotropic_coupling_MHz": {"r²SCAN": 1765, "LAK": 1809, "HSE06": 1801}, "principal_values_MHz": {"r²SCAN": [1703, 1704, 1888], "LAK": [1743, 1744, 1941], "HSE06": [1737, 1738, 1929]}}, {"nucleus": "⁶⁹Ga of atom 56", "neighbours": "O at 1.89, 1.92, 1.97, 1.99 and 2.25 Å; nearest metal Ga at 2.76 Å", "from_the_defect_Å": 1.4, "in_the_perfect_film": "O at 1.80, 1.83, 1.83 and 1.86 Å; nearest metal Ga at 3.05 Å", "moved_from_there_Å": 0.77, "spin_in_s,_p_and_d": {"r²SCAN": "0.022 0.035 0.018", "LAK": "0.021 0.034 0.017", "HSE06": "0.023 0.037 0.018"}, "isotropic_coupling_MHz": {"r²SCAN": 415, "LAK": 398, "HSE06": 421}, "principal_values_MHz": {"r²SCAN": [383, 387, 475], "LAK": [363, 367, 464], "HSE06": [388, 392, 484]}}, {"nucleus": "¹⁷O of atom 157", "neighbours_(and_how_many_O_each_metal_has)": "Ga at 1.86 Å (5 O), Ga at 1.91 Å (4 O), Ga at 1.97 Å (6 O)", "from_the_defect_Å": 2.93, "in_the_perfect_film": "Ga at 1.88 Å (5 O), Ga at 1.91 Å (5 O), Ga at 2.01 Å (6 O)", "moved_from_there_Å": 0.09, "spin_in_s,_p_and_d": {"r²SCAN": "0.005 0.065 0.000", "LAK": "0.005 0.066 0.000", "HSE06": "0.005 0.064 0.000"}, "isotropic_coupling_MHz": {"r²SCAN": -41.9, "LAK": -44.2, "HSE06": -40.1}, "principal_values_MHz": {"r²SCAN": [-28.8, -28.9, -67.9], "LAK": [-31.7, -31.9, -69.1], "HSE06": [-27.1, -27.4, -65.9]}}, {"nucleus": "¹⁷O of atom 160", "neighbours_(and_how_many_O_each_metal_has)": "Ga at 1.89 Å (4 O), Ga at 1.92 Å (5 O), Ga at 2.07 Å (4 O)", "from_the_defect_Å": 2.68, "in_the_perfect_film": "Ga at 1.86 Å (4 O), Ga at 1.87 Å (5 O), Ga at 2.09 Å (5 O)", "moved_from_there_Å": 0.13, "spin_in_s,_p_and_d": {"r²SCAN": "0.009 0.052 0.000", "LAK": "0.009 0.057 0.000", "HSE06": "0.009 0.051 0.000"}, "isotropic_coupling_MHz": {"r²SCAN": -79, "LAK": -82, "HSE06": -78}, "principal_values_MHz": {"r²SCAN": [-69, -69, -100], "LAK": [-71, -71, -103], "HSE06": [-67, -67, -98]}}, {"nucleus": "¹¹⁵In of atom 11", "neighbours": "O at 2.09, 2.14, 2.20, 2.26, 2.31 and 2.33 Å; H at 2.17 Å; nearest metal Ga at 2.92 Å", "from_the_defect_Å": 2.17, "in_the_perfect_film": "O at 2.08, 2.09, 2.14, 2.17, 2.23 and 2.26 Å; nearest metal Ga at 2.85 Å", "moved_from_there_Å": 0.29, "spin_in_s,_p_and_d": {"r²SCAN": "0.003 0.002 0.001", "LAK": "0.003 0.002 0.001", "HSE06": "0.003 0.002 0.001"}, "isotropic_coupling_MHz": {"r²SCAN": 86.8, "LAK": 72.0, "HSE06": 74.5}, "principal_values_MHz": {"r²SCAN": [84.0, 84.4, 92.1], "LAK": [69.0, 69.3, 77.7], "HSE06": [71.7, 72.0, 79.7]}}, {"nucleus": "¹¹⁵In of atom 8", "neighbours": "O at 2.09, 2.12, 2.12, 2.20, 2.22 and 2.62 Å; nearest metal Ga at 2.93 Å", "from_the_defect_Å": 3.94, "in_the_perfect_film": "O at 2.05, 2.09, 2.18, 2.20, 2.21 and 2.55 Å; nearest metal Ga at 2.94 Å", "moved_from_there_Å": 1.11, "spin_in_s,_p_and_d": {"r²SCAN": "0.001 0.000 0.000", "LAK": "0.001 0.000 0.000", "HSE06": "0.001 0.000 0.000"}, "isotropic_coupling_MHz": {"r²SCAN": 40.8, "LAK": 30.1, "HSE06": 32.5}, "principal_values_MHz": {"r²SCAN": [40.4, 40.6, 41.3], "LAK": [29.9, 30.0, 30.6], "HSE06": [32.1, 32.2, 33.1]}}], "ESR_pattern's_standard_deviation_mT": {"whole": {"r²SCAN": 73.3, "LAK": 74.6, "HSE06": 74.5}, "without_the_nucleus_that_adds_most": {"r²SCAN": 19.8, "LAK": 18.2, "HSE06": 19.1}}, "run_times": ["r²SCAN single point with spin, and hyperfine couplings, in VASP (180 atoms): 1,098 s on 16 vCPUs (Intel Xeon).", "LAK single point with spin, and hyperfine couplings, in VASP (180 atoms): 2,443 s on 16 vCPUs (AMD EPYC).", "HSE06 single point with spin, and hyperfine couplings, in VASP (180 atoms): 4,529 s on 32 vCPUs (AMD EPYC)."]}